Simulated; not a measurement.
{"material": "amorphous Ti₀.₆La₀.₄O₁.₈ on 4H-SiC", "family": "amorphous insulators on GaN and silicon carbide", "design": {"channel": "4H-SiC", "host": "Ti", "guest": "La", "share": 0.4, "nitrogen": 0}, "what": "one periodic stack of amorphous Ti₀.₆La₀.₄O₁.₈ and 4H-SiC(0001), with two interfaces", "formula": "La14Ti21C120H24O75Si120", "method": "Quenched from the melt with the learned potential PET-MAD, and partly relaxed in r²SCAN with the channel's inner planes held. The barriers use this stack's line-up, HSE06 edges for the channel, and dielectric-dependent PBE0 edges for the vibrating glass. The channel is two mirrored halves, whose backs are capped with hydrogen and face each other across a gap.", "check_against_measurements": {"summary": "Barriers for holes were compared with 18 photoemission values from three groups, mostly of simple oxides on GaN. A change of insulator within one group's values was 0.63 eV off, against 1.03 eV for predicting no change, but among the metal oxides alone it was hardly better than predicting no change. Barriers for electrons failed the same check (1.6 eV off, no better than no change), and oxynitrides, the interface's own dipole and the other properties are unchecked.", "properties": {"barrier for holes": {"bar": "missed, with an error in a change of 0.63 eV, where 0.5 was allowed and predicting no change gives 1.03", "least_change_taken_as_resolved": "0.65 eV"}}, "failed": {"barrier for electrons": "an error in a change of 1.63 eV, against a bar of 0.50 and 1.60 for predicting no change"}}, "known_limit": "Against 12 measured cases on GaN and SiC, ten of this method's conduction edges were within about 0.8 eV, as often high as low. MgO's was about 3 eV too low, and that of an oxide of Al and Ti 1.5 eV too high. So a change in the barrier for electrons between insulators was no better than predicting none.", "caveats": ["By our own rule, a cell is partly crystallised if its cations' strongest Bragg peak is over half a perfect crystal's. Glassy ones have 0.15 to 0.4 of it, and some lie between.", "The hybrid's gaps of these glasses can miss those of real films by about 2 eV either way. Silica's is 9.9 eV against a measured 8.9 (Afanas'ev and Stesmans, 2000), and MgO's barriers on GaN are 2.3 eV for holes and 0.1 for electrons, against a measured 1.2 and 2.8 (Supardan and colleagues, 2019)."], "quench_ps": 13.8, "partly_crystallised": false, "strongest_bragg_peak_of_the_cations": 0.273, "barriers_ev": {"electrons": -0.21, "holes": 2.103}, "r2scan_gap_at_one_k_point_ev": 1.506, "largest_force_left_ev_angstrom": 0.059, "structure_from_learned_potential": {"lattice_angstrom": [[9.228, 5.328, 0.0], [-9.228, 5.328, 0.0], [0.0, 0.0, 45.179]], "sites_fractional": [["Si", 0.0001, 0.5025, 0.6054], ["Si", 0.1686, 0.8362, 0.6064], ["Si", 0.9973, 0.9949, 0.6073], ["Si", 0.1607, 0.3324, 0.6073], ["Si", 0.3297, 0.6651, 0.6069], ["Si", 0.3341, 0.1705, 0.6076], ["Si", 0.5002, 0.5013, 0.607], ["Si", 0.6666, 0.8352, 0.6061], ["Si", 0.5022, 0.0006, 0.6074], ["Si", 0.6685, 0.3357, 0.6064], ["Si", 0.8341, 0.6658, 0.6066], ["Si", 0.8323, 0.1665, 0.605], ["C", 0.1668, 0.6688, 0.5923], ["C", 0.3357, 0.0028, 0.5935], ["C", 0.1641, 0.166, 0.594], ["C", 0.3305, 0.4985, 0.5933], ["C", 0.4978, 0.8323, 0.5931], ["C", 0.5011, 0.3351, 0.593], ["C", 0.6678, 0.6683, 0.5933], ["C", 0.8341, 0.0002, 0.5923], ["C", 0.6656, 0.167, 0.5926], ["C", 0.8333, 0.5007, 0.592], ["C", 0.0006, 0.8322, 0.5925], ["C", 0.998, 0.3344, 0.5922], ["Si", 0.1668, 0.6672, 0.5507], ["Si", 0.3339, 0.0006, 0.5513], ["Si", 0.1661, 0.1665, 0.5515], ["Si", 0.3326, 0.4996, 0.5513], ["Si", 0.4992, 0.833, 0.5511], ["Si", 0.5001, 0.3336, 0.5512], ["Si", 0.6669, 0.6669, 0.5512], ["Si", 0.8337, 0.9999, 0.5507], ["Si", 0.666, 0.1666, 0.5508], ["Si", 0.8332, 0.5002, 0.5506], ["Si", 0.0001, 0.8331, 0.5509], ["Si", 0.9998, 0.3336, 0.5506], ["C", 0.1667, 0.5, 0.537], ["C", 0.3333, 0.8333, 0.537], ["C", 0.1667, 1.0, 0.537], ["C", 0.3333, 0.3333, 0.537], ["C", 0.5, 0.6667, 0.537], ["C", 0.5, 0.1667, 0.537], ["C", 0.6667, 0.5, 0.537], ["C", 0.8333, 0.8333, 0.537], ["C", 0.6667, 1.0, 0.537], ["C", 0.8333, 0.3333, 0.537], ["C", 0.0, 0.6667, 0.537], ["C", 0.0, 0.1667, 0.537], ["Si", 0.1667, 0.5, 0.4951], ["Si", 0.3333, 0.8333, 0.4951], ["Si", 0.1667, 1.0, 0.4951], ["Si", 0.3333, 0.3333, 0.4951], ["Si", 0.5, 0.6667, 0.4951], ["Si", 0.5, 0.1667, 0.4951], ["Si", 0.6667, 0.5, 0.4951], ["Si", 0.8333, 0.8333, 0.4951], ["Si", 0.6667, 1.0, 0.4951], ["Si", 0.8333, 0.3333, 0.4951], ["Si", 0.0, 0.6667, 0.4951], ["Si", 0.0, 0.1667, 0.4951], ["C", 0.1667, 0.6667, 0.4811], ["C", 0.3333, 0.0, 0.4811], ["C", 0.1667, 0.1667, 0.4811], ["C", 0.3333, 0.5, 0.4811], ["C", 0.5, 0.8333, 0.4811], ["C", 0.5, 0.3333, 0.4811], ["C", 0.6667, 0.6667, 0.4811], ["C", 0.8333, 0.0, 0.4811], ["C", 0.6667, 0.1667, 0.4811], ["C", 0.8333, 0.5, 0.4811], ["C", 0.0, 0.8333, 0.4811], ["C", 0.0, 0.3333, 0.4811], ["Si", 0.1667, 0.6667, 0.4394], ["Si", 0.3333, 0.0, 0.4394], ["Si", 0.1667, 0.1667, 0.4394], ["Si", 0.3333, 0.5, 0.4394], ["Si", 0.5, 0.8333, 0.4394], ["Si", 0.5, 0.3333, 0.4394], ["Si", 0.6667, 0.6667, 0.4394], ["Si", 0.8333, 0.0, 0.4394], ["Si", 0.6667, 0.1667, 0.4394], ["Si", 0.8333, 0.5, 0.4394], ["Si", 0.0, 0.8333, 0.4394], ["Si", 0.0, 0.3333, 0.4394], ["C", 1.0, 0.5, 0.4256], ["C", 0.1667, 0.8333, 0.4256], ["C", 0.0, 0.0, 0.4256], ["C", 0.1667, 0.3333, 0.4256], ["C", 0.3333, 0.6667, 0.4256], ["C", 0.3333, 0.1667, 0.4256], ["C", 0.5, 0.5, 0.4256], ["C", 0.6667, 0.8333, 0.4256], ["C", 0.5, 1.0, 0.4256], ["C", 0.6667, 0.3333, 0.4256], ["C", 0.8333, 0.6667, 0.4256], ["C", 0.8333, 0.1667, 0.4256], ["Si", 1.0, 0.5, 0.3836], ["Si", 0.1667, 0.8333, 0.3836], ["Si", 0.0, 0.0, 0.3836], ["Si", 0.1667, 0.3333, 0.3836], ["Si", 0.3333, 0.6667, 0.3836], ["Si", 0.3333, 0.1667, 0.3836], ["Si", 0.5, 0.5, 0.3836], ["Si", 0.6667, 0.8333, 0.3836], ["Si", 0.5, 1.0, 0.3836], ["Si", 0.6667, 0.3333, 0.3836], ["Si", 0.8333, 0.6667, 0.3836], ["Si", 0.8333, 0.1667, 0.3836], ["C", 0.1667, 0.6667, 0.3697], ["C", 0.3333, 0.0, 0.3697], ["C", 0.1667, 0.1667, 0.3697], ["C", 0.3333, 0.5, 0.3697], ["C", 0.5, 0.8333, 0.3697], ["C", 0.5, 0.3333, 0.3697], ["C", 0.6667, 0.6667, 0.3697], ["C", 0.8333, 0.0, 0.3697], ["C", 0.6667, 0.1667, 0.3697], ["C", 0.8333, 0.5, 0.3697], ["C", 0.0, 0.8333, 0.3697], ["C", 0.0, 0.3333, 0.3697], ["H", 0.1667, 0.6667, 0.346], ["H", 0.3333, 0.0, 0.346], ["H", 0.1667, 0.1667, 0.346], ["H", 0.3333, 0.5, 0.346], ["H", 0.5, 0.8333, 0.346], ["H", 0.5, 0.3333, 0.346], ["H", 0.6667, 0.6667, 0.346], ["H", 0.8333, 0.0, 0.346], ["H", 0.6667, 0.1667, 0.346], ["H", 0.8333, 0.5, 0.346], ["H", 0.0, 0.8333, 0.346], ["H", 0.0, 0.3333, 0.346], ["Si", 0.0011, 0.5039, 0.9982], ["Si", 0.1677, 0.8373, 0.0006], ["Si", 0.9988, 0.0027, 0.0005], ["Si", 0.1663, 0.3335, 0.9989], ["Si", 0.3328, 0.6677, 0.9983], ["Si", 0.3302, 0.1667, 0.9999], ["Si", 0.5012, 0.5069, 0.0006], ["Si", 0.6665, 0.838, 0.0012], ["Si", 0.4953, 0.0007, 0.9989], ["Si", 0.67, 0.334, 0.9992], ["Si", 0.8307, 0.6668, 0.0007], ["Si", 0.8325, 0.165, 0.0007], ["C", 0.1669, 0.6687, 0.0132], ["C", 0.3328, 0.0031, 0.0144], ["C", 0.1659, 0.1679, 0.0141], ["C", 0.3321, 0.5009, 0.0134], ["C", 0.4986, 0.8353, 0.0131], ["C", 0.5007, 0.3357, 0.0123], ["C", 0.6672, 0.6708, 0.0146], ["C", 0.833, 0.0008, 0.0149], ["C", 0.6652, 0.1659, 0.0133], ["C", 0.8339, 0.5017, 0.0135], ["C", 0.9981, 0.8341, 0.0134], ["C", 0.9997, 0.3354, 0.0128], ["Si", 0.1667, 0.6667, 0.0552], ["Si", 0.3334, 0.0006, 0.0559], ["Si", 0.1666, 0.167, 0.0558], ["Si", 0.3327, 0.5, 0.0554], ["Si", 0.4994, 0.8337, 0.0554], ["Si", 0.5, 0.3336, 0.0552], ["Si", 0.6668, 0.6674, 0.0562], ["Si", 0.8333, 0.0002, 0.0563], ["Si", 0.6662, 0.1664, 0.0554], ["Si", 0.8337, 0.5002, 0.0555], ["Si", 0.9996, 0.8334, 0.0557], ["Si", 0.0002, 0.3341, 0.0552], ["C", 0.1667, 0.5, 0.0695], ["C", 0.3333, 0.8333, 0.0695], ["C", 0.1667, 1.0, 0.0695], ["C", 0.3333, 0.3333, 0.0695], ["C", 0.5, 0.6667, 0.0695], ["C", 0.5, 0.1667, 0.0695], ["C", 0.6667, 0.5, 0.0695], ["C", 0.8333, 0.8333, 0.0695], ["C", 0.6667, 1.0, 0.0695], ["C", 0.8333, 0.3333, 0.0695], ["C", 0.0, 0.6667, 0.0695], ["C", 0.0, 0.1667, 0.0695], ["Si", 0.1667, 0.5, 0.1115], ["Si", 0.3333, 0.8333, 0.1115], ["Si", 0.1667, 1.0, 0.1115], ["Si", 0.3333, 0.3333, 0.1115], ["Si", 0.5, 0.6667, 0.1115], ["Si", 0.5, 0.1667, 0.1115], ["Si", 0.6667, 0.5, 0.1115], ["Si", 0.8333, 0.8333, 0.1115], ["Si", 0.6667, 1.0, 0.1115], ["Si", 0.8333, 0.3333, 0.1115], ["Si", 0.0, 0.6667, 0.1115], ["Si", 0.0, 0.1667, 0.1115], ["C", 0.1667, 0.6667, 0.1254], ["C", 0.3333, 0.0, 0.1254], ["C", 0.1667, 0.1667, 0.1254], ["C", 0.3333, 0.5, 0.1254], ["C", 0.5, 0.8333, 0.1254], ["C", 0.5, 0.3333, 0.1254], ["C", 0.6667, 0.6667, 0.1254], ["C", 0.8333, 0.0, 0.1254], ["C", 0.6667, 0.1667, 0.1254], ["C", 0.8333, 0.5, 0.1254], ["C", 0.0, 0.8333, 0.1254], ["C", 0.0, 0.3333, 0.1254], ["Si", 0.1667, 0.6667, 0.1672], ["Si", 0.3333, 0.0, 0.1672], ["Si", 0.1667, 0.1667, 0.1672], ["Si", 0.3333, 0.5, 0.1672], ["Si", 0.5, 0.8333, 0.1672], ["Si", 0.5, 0.3333, 0.1672], ["Si", 0.6667, 0.6667, 0.1672], ["Si", 0.8333, 0.0, 0.1672], ["Si", 0.6667, 0.1667, 0.1672], ["Si", 0.8333, 0.5, 0.1672], ["Si", 0.0, 0.8333, 0.1672], ["Si", 0.0, 0.3333, 0.1672], ["C", 1.0, 0.5, 0.181], ["C", 0.1667, 0.8333, 0.181], ["C", 0.0, 0.0, 0.181], ["C", 0.1667, 0.3333, 0.181], ["C", 0.3333, 0.6667, 0.181], ["C", 0.3333, 0.1667, 0.181], ["C", 0.5, 0.5, 0.181], ["C", 0.6667, 0.8333, 0.181], ["C", 0.5, 1.0, 0.181], ["C", 0.6667, 0.3333, 0.181], ["C", 0.8333, 0.6667, 0.181], ["C", 0.8333, 0.1667, 0.181], ["Si", 1.0, 0.5, 0.2229], ["Si", 0.1667, 0.8333, 0.2229], ["Si", 0.0, 0.0, 0.2229], ["Si", 0.1667, 0.3333, 0.2229], ["Si", 0.3333, 0.6667, 0.2229], ["Si", 0.3333, 0.1667, 0.2229], ["Si", 0.5, 0.5, 0.2229], ["Si", 0.6667, 0.8333, 0.2229], ["Si", 0.5, 1.0, 0.2229], ["Si", 0.6667, 0.3333, 0.2229], ["Si", 0.8333, 0.6667, 0.2229], ["Si", 0.8333, 0.1667, 0.2229], ["C", 0.1667, 0.6667, 0.2369], ["C", 0.3333, 0.0, 0.2369], ["C", 0.1667, 0.1667, 0.2369], ["C", 0.3333, 0.5, 0.2369], ["C", 0.5, 0.8333, 0.2369], ["C", 0.5, 0.3333, 0.2369], ["C", 0.6667, 0.6667, 0.2369], ["C", 0.8333, 0.0, 0.2369], ["C", 0.6667, 0.1667, 0.2369], ["C", 0.8333, 0.5, 0.2369], ["C", 0.0, 0.8333, 0.2369], ["C", 0.0, 0.3333, 0.2369], ["H", 0.1667, 0.6667, 0.2606], ["H", 0.3333, 0.0, 0.2606], ["H", 0.1667, 0.1667, 0.2606], ["H", 0.3333, 0.5, 0.2606], ["H", 0.5, 0.8333, 0.2606], ["H", 0.5, 0.3333, 0.2606], ["H", 0.6667, 0.6667, 0.2606], ["H", 0.8333, 0.0, 0.2606], ["H", 0.6667, 0.1667, 0.2606], ["H", 0.8333, 0.5, 0.2606], ["H", 0.0, 0.8333, 0.2606], ["H", 0.0, 0.3333, 0.2606], ["O", 0.6125, 0.5875, 0.9091], ["O", 0.7214, 0.0402, 0.9091], ["O", 0.4151, 0.82, 0.821], ["La", 0.3677, 0.4853, 0.7696], ["Ti", 0.1681, 0.6802, 0.6681], ["Ti", 0.291, 0.0457, 0.7671], ["O", 0.7251, 0.4847, 0.6989], ["O", 0.3098, 0.6578, 0.6434], ["La", 0.7947, 0.1765, 0.7354], ["La", 0.0849, 0.9893, 0.8661], ["Ti", 0.9606, 0.8297, 0.6723], ["O", 0.8823, 0.3469, 0.6897], ["O", 0.3328, 0.6622, 0.9628], ["O", 0.5756, 0.0666, 0.8538], ["O", 0.5199, 0.5703, 0.7248], ["O", 0.7668, 0.1518, 0.7867], ["O", 0.4, 0.3183, 0.7974], ["O", 0.4976, 0.5066, 0.6426], ["O", 0.86, 0.8542, 0.8123], ["Ti", 0.1283, 0.5612, 0.7348], ["Ti", 0.378, 0.6219, 0.8362], ["O", 0.3773, 0.9818, 0.7414], ["O", 0.6904, 0.3516, 0.6427], ["La", 0.6959, 0.6262, 0.8564], ["La", 0.2543, 0.5476, 0.9198], ["La", 0.3664, 0.0595, 0.6805], ["O", 0.9482, 0.0712, 0.7481], ["O", 0.5215, 0.5337, 0.9645], ["O", 0.9912, 0.6132, 0.7445], ["O", 0.8283, 0.146, 0.9646], ["O", 0.2663, 0.8089, 0.9146], ["O", 0.1135, 0.9045, 0.7769], ["Ti", 0.6897, 0.9851, 0.8699], ["Ti", 0.5469, 0.2032, 0.8742], ["La", 0.6599, 0.8952, 0.8002], ["O", 0.9834, 0.9653, 0.6432], ["O", 0.6192, 0.8795, 0.7465], ["O", 0.7818, 0.6966, 0.7549], ["Ti", 0.6606, 0.7546, 0.722], ["La", 0.0091, 0.7122, 0.9257], ["O", 0.4725, 0.9976, 0.9631], ["O", 0.6773, 0.8447, 0.964], ["O", 0.8173, 0.663, 0.9633], ["O", 0.1756, 0.8394, 0.6433], ["O", 0.8462, 0.066, 0.8481], ["Ti", 0.9735, 0.2592, 0.6718], ["O", 0.1616, 0.0015, 0.9165], ["O", 0.2893, 0.3121, 0.913], ["O", 0.581, 0.3555, 0.8461], ["Ti", 0.446, 0.8639, 0.7238], ["O", 0.9989, 0.5088, 0.962], ["O", 0.2797, 0.626, 0.8685], ["O", 0.5783, 0.0437, 0.7022], ["O", 0.5484, 0.7934, 0.694], ["Ti", 0.8428, 0.0112, 0.9365], ["O", 0.2598, 0.1755, 0.7438], ["Ti", 0.0871, 0.1075, 0.7225], ["O", 0.8259, 0.8467, 0.9186], ["O", 0.1803, 0.8563, 0.8385], ["O", 0.3197, 0.6826, 0.7448], ["O", 0.6688, 0.856, 0.642], ["Ti", 0.9176, 0.7643, 0.7877], ["O", 0.6816, 0.3341, 0.9632], ["O", 0.4271, 0.4835, 0.8519], ["La", 0.8446, 0.3124, 0.9274], ["O", 0.7216, 0.3722, 0.7533], ["O", 0.8427, 0.6589, 0.6431], ["O", 0.3391, 0.1765, 0.6433], ["Ti", 0.6854, 0.6962, 0.9417], ["Ti", 0.37, 0.9574, 0.8317], ["O", 0.4176, 0.0714, 0.7988], ["O", 0.084, 0.4015, 0.7545], ["O", 0.0038, 0.5114, 0.642], ["O", 0.2276, 0.5003, 0.8127], ["La", 0.515, 0.352, 0.9317], ["O", 0.1051, 0.9731, 0.6975], ["O", 0.6928, 0.3506, 0.8958], ["O", 0.9985, 0.1498, 0.916], ["O", 0.609, 0.7987, 0.8576], ["O", 0.5216, 0.6481, 0.8025], ["O", 0.8382, 0.076, 0.6904], ["O", 0.8098, 0.7919, 0.6963], ["O", 0.1387, 0.3323, 0.6436], ["Ti", 0.3273, 0.9678, 0.9352], ["O", 0.0272, 0.5148, 0.9023], ["O", 0.1679, 0.3243, 0.9628], ["O", 0.9349, 0.7217, 0.8751], ["O", 0.9064, 0.3731, 0.8304], ["La", 0.0073, 0.2543, 0.8104], ["O", 0.1154, 0.2598, 0.699], ["Ti", 0.3695, 0.3007, 0.8363], ["Ti", 0.1636, 0.169, 0.9359], ["La", 0.0513, 0.5979, 0.8516], ["O", 0.1704, 0.852, 0.9647], ["O", 0.1679, 0.2013, 0.838], ["La", 0.7012, 0.3245, 0.8042], ["O", 0.8637, 0.6038, 0.8097], ["O", 0.5191, 0.006, 0.6442], ["O", 0.829, 0.1615, 0.6414], ["O", 0.9946, 0.0143, 0.9643], ["O", 0.3546, 0.1232, 0.8564], ["O", 0.3051, 0.8188, 0.6935], ["O", 0.1612, 0.5367, 0.6948], ["La", 0.3584, 0.4974, 0.6783], ["Ti", 0.8008, 0.5446, 0.7359], ["O", 0.9996, 0.672, 0.6845], ["Ti", 0.8313, 0.4824, 0.6678], ["Ti", 0.66, 0.9782, 0.6692], ["O", 0.4554, 0.1201, 0.9094], ["O", 0.3196, 0.1632, 0.9631]]}, "structure_after_r2scan": {"lattice_angstrom": [[9.228, 5.328, 0.0], [-9.228, 5.328, 0.0], [0.0, 0.0, 45.179]], "sites_fractional": [["Si", 0.0001, 0.5, 0.6052], ["Si", 0.1686, 0.834, 0.6065], ["Si", 0.9976, 0.9926, 0.6074], ["Si", 0.1617, 0.3303, 0.6073], ["Si", 0.3302, 0.6633, 0.6066], ["Si", 0.3349, 0.1685, 0.6079], ["Si", 0.5008, 0.4994, 0.6069], ["Si", 0.667, 0.8337, 0.6062], ["Si", 0.503, 0.9996, 0.6068], ["Si", 0.6689, 0.3341, 0.6061], ["Si", 0.8342, 0.6637, 0.6065], ["Si", 0.8327, 0.1649, 0.605], ["C", 0.1668, 0.6669, 0.5923], ["C", 0.3356, 0.0008, 0.5936], ["C", 0.1647, 0.1641, 0.5942], ["C", 0.3312, 0.4969, 0.5933], ["C", 0.4983, 0.8308, 0.593], ["C", 0.5012, 0.3332, 0.593], ["C", 0.6682, 0.6671, 0.5933], ["C", 0.8346, 0.9988, 0.5924], ["C", 0.6666, 0.166, 0.5924], ["C", 0.8338, 0.4992, 0.5919], ["C", 0.0009, 0.8304, 0.5926], ["C", 0.9985, 0.3324, 0.5923], ["Si", 0.1666, 0.6669, 0.5507], ["Si", 0.3338, 0.0002, 0.5513], ["Si", 0.1662, 0.1661, 0.5516], ["Si", 0.3327, 0.4992, 0.5512], ["Si", 0.4993, 0.8327, 0.551], ["Si", 0.5001, 0.3331, 0.5512], ["Si", 0.6671, 0.6668, 0.5512], ["Si", 0.8339, 0.9997, 0.5508], ["Si", 0.6663, 0.1666, 0.5507], ["Si", 0.8333, 0.5, 0.5505], ["Si", 0.0001, 0.8327, 0.5509], ["Si", 0.9998, 0.3331, 0.5506], ["C", 0.1667, 0.5, 0.537], ["C", 0.3333, 0.8333, 0.537], ["C", 0.1667, 1.0, 0.537], ["C", 0.3333, 0.3333, 0.537], ["C", 0.5, 0.6667, 0.537], ["C", 0.5, 0.1667, 0.537], ["C", 0.6667, 0.5, 0.537], ["C", 0.8333, 0.8333, 0.537], ["C", 0.6667, 1.0, 0.537], ["C", 0.8333, 0.3333, 0.537], ["C", 0.0, 0.6667, 0.537], ["C", 0.0, 0.1667, 0.537], ["Si", 0.1667, 0.5, 0.4951], ["Si", 0.3333, 0.8333, 0.4951], ["Si", 0.1667, 1.0, 0.4951], ["Si", 0.3333, 0.3333, 0.4951], ["Si", 0.5, 0.6667, 0.4951], ["Si", 0.5, 0.1667, 0.4951], ["Si", 0.6667, 0.5, 0.4951], ["Si", 0.8333, 0.8333, 0.4951], ["Si", 0.6667, 1.0, 0.4951], ["Si", 0.8333, 0.3333, 0.4951], ["Si", 0.0, 0.6667, 0.4951], ["Si", 0.0, 0.1667, 0.4951], ["C", 0.1667, 0.6667, 0.4811], ["C", 0.3333, 0.0, 0.4811], ["C", 0.1667, 0.1667, 0.4811], ["C", 0.3333, 0.5, 0.4811], ["C", 0.5, 0.8333, 0.4811], ["C", 0.5, 0.3333, 0.4811], ["C", 0.6667, 0.6667, 0.4811], ["C", 0.8333, 0.0, 0.4811], ["C", 0.6667, 0.1667, 0.4811], ["C", 0.8333, 0.5, 0.4811], ["C", 0.0, 0.8333, 0.4811], ["C", 0.0, 0.3333, 0.4811], ["Si", 0.1667, 0.6667, 0.4394], ["Si", 0.3333, 0.0, 0.4394], ["Si", 0.1667, 0.1667, 0.4394], ["Si", 0.3333, 0.5, 0.4394], ["Si", 0.5, 0.8333, 0.4394], ["Si", 0.5, 0.3333, 0.4394], ["Si", 0.6667, 0.6667, 0.4394], ["Si", 0.8333, 0.0, 0.4394], ["Si", 0.6667, 0.1667, 0.4394], ["Si", 0.8333, 0.5, 0.4394], ["Si", 0.0, 0.8333, 0.4394], ["Si", 0.0, 0.3333, 0.4394], ["C", 1.0, 0.5, 0.4256], ["C", 0.1667, 0.8333, 0.4256], ["C", 0.0, 0.0, 0.4256], ["C", 0.1667, 0.3333, 0.4256], ["C", 0.3333, 0.6667, 0.4256], ["C", 0.3333, 0.1667, 0.4256], ["C", 0.5, 0.5, 0.4256], ["C", 0.6667, 0.8333, 0.4256], ["C", 0.5, 1.0, 0.4256], ["C", 0.6667, 0.3333, 0.4256], ["C", 0.8333, 0.6667, 0.4256], ["C", 0.8333, 0.1667, 0.4256], ["Si", 1.0, 0.5, 0.3836], ["Si", 0.1667, 0.8333, 0.3836], ["Si", 0.0, 0.0, 0.3836], ["Si", 0.1667, 0.3333, 0.3836], ["Si", 0.3333, 0.6667, 0.3836], ["Si", 0.3333, 0.1667, 0.3836], ["Si", 0.5, 0.5, 0.3836], ["Si", 0.6667, 0.8333, 0.3836], ["Si", 0.5, 1.0, 0.3836], ["Si", 0.6667, 0.3333, 0.3836], ["Si", 0.8333, 0.6667, 0.3836], ["Si", 0.8333, 0.1667, 0.3836], ["C", 0.1667, 0.6667, 0.3697], ["C", 0.3333, 0.0, 0.3697], ["C", 0.1667, 0.1667, 0.3697], ["C", 0.3333, 0.5, 0.3697], ["C", 0.5, 0.8333, 0.3697], ["C", 0.5, 0.3333, 0.3697], ["C", 0.6667, 0.6667, 0.3697], ["C", 0.8333, 0.0, 0.3697], ["C", 0.6667, 0.1667, 0.3697], ["C", 0.8333, 0.5, 0.3697], ["C", 0.0, 0.8333, 0.3697], ["C", 0.0, 0.3333, 0.3697], ["H", 0.1667, 0.6667, 0.346], ["H", 0.3333, 0.0, 0.346], ["H", 0.1667, 0.1667, 0.346], ["H", 0.3333, 0.5, 0.346], ["H", 0.5, 0.8333, 0.346], ["H", 0.5, 0.3333, 0.346], ["H", 0.6667, 0.6667, 0.346], ["H", 0.8333, 0.0, 0.346], ["H", 0.6667, 0.1667, 0.346], ["H", 0.8333, 0.5, 0.346], ["H", 0.0, 0.8333, 0.346], ["H", 0.0, 0.3333, 0.346], ["Si", 0.0009, 0.5028, 0.9986], ["Si", 0.1671, 0.8361, 0.0008], ["Si", 0.999, 0.0019, 0.0008], ["Si", 0.1662, 0.3328, 0.999], ["Si", 0.333, 0.6668, 0.9986], ["Si", 0.3299, 0.1654, 0.0], ["Si", 0.5009, 0.5052, 0.0004], ["Si", 0.6664, 0.8361, 0.0012], ["Si", 0.495, 0.9994, 0.9991], ["Si", 0.6706, 0.3329, 0.9995], ["Si", 0.8316, 0.6658, 0.0013], ["Si", 0.8312, 0.1626, 0.001], ["C", 0.167, 0.668, 0.0133], ["C", 0.3324, 0.0019, 0.0145], ["C", 0.166, 0.1674, 0.0141], ["C", 0.3323, 0.4999, 0.0134], ["C", 0.4989, 0.8344, 0.0132], ["C", 0.5008, 0.3345, 0.0122], ["C", 0.667, 0.6691, 0.0146], ["C", 0.8328, 0.9992, 0.0151], ["C", 0.6647, 0.1646, 0.0135], ["C", 0.8339, 0.5007, 0.0138], ["C", 0.9984, 0.8336, 0.0137], ["C", 0.9992, 0.3339, 0.0128], ["Si", 0.1667, 0.6666, 0.0552], ["Si", 0.3333, 0.0004, 0.0558], ["Si", 0.1666, 0.1669, 0.0557], ["Si", 0.3328, 0.4998, 0.0553], ["Si", 0.4996, 0.8335, 0.0553], ["Si", 0.5, 0.3333, 0.0551], ["Si", 0.6666, 0.6671, 0.0561], ["Si", 0.8331, 0.9997, 0.0563], ["Si", 0.6659, 0.166, 0.0555], ["Si", 0.8337, 0.5, 0.0556], ["Si", 0.9996, 0.8333, 0.0558], ["Si", 0.0001, 0.3338, 0.0551], ["C", 0.1667, 0.5, 0.0695], ["C", 0.3333, 0.8333, 0.0695], ["C", 0.1667, 1.0, 0.0695], ["C", 0.3333, 0.3333, 0.0695], ["C", 0.5, 0.6667, 0.0695], ["C", 0.5, 0.1667, 0.0695], ["C", 0.6667, 0.5, 0.0695], ["C", 0.8333, 0.8333, 0.0695], ["C", 0.6667, 1.0, 0.0695], ["C", 0.8333, 0.3333, 0.0695], ["C", 0.0, 0.6667, 0.0695], ["C", 0.0, 0.1667, 0.0695], ["Si", 0.1667, 0.5, 0.1115], ["Si", 0.3333, 0.8333, 0.1115], ["Si", 0.1667, 1.0, 0.1115], ["Si", 0.3333, 0.3333, 0.1115], ["Si", 0.5, 0.6667, 0.1115], ["Si", 0.5, 0.1667, 0.1115], ["Si", 0.6667, 0.5, 0.1115], ["Si", 0.8333, 0.8333, 0.1115], ["Si", 0.6667, 1.0, 0.1115], ["Si", 0.8333, 0.3333, 0.1115], ["Si", 0.0, 0.6667, 0.1115], ["Si", 0.0, 0.1667, 0.1115], ["C", 0.1667, 0.6667, 0.1254], ["C", 0.3333, 0.0, 0.1254], ["C", 0.1667, 0.1667, 0.1254], ["C", 0.3333, 0.5, 0.1254], ["C", 0.5, 0.8333, 0.1254], ["C", 0.5, 0.3333, 0.1254], ["C", 0.6667, 0.6667, 0.1254], ["C", 0.8333, 0.0, 0.1254], ["C", 0.6667, 0.1667, 0.1254], ["C", 0.8333, 0.5, 0.1254], ["C", 0.0, 0.8333, 0.1254], ["C", 0.0, 0.3333, 0.1254], ["Si", 0.1667, 0.6667, 0.1672], ["Si", 0.3333, 0.0, 0.1672], ["Si", 0.1667, 0.1667, 0.1672], ["Si", 0.3333, 0.5, 0.1672], ["Si", 0.5, 0.8333, 0.1672], ["Si", 0.5, 0.3333, 0.1672], ["Si", 0.6667, 0.6667, 0.1672], ["Si", 0.8333, 0.0, 0.1672], ["Si", 0.6667, 0.1667, 0.1672], ["Si", 0.8333, 0.5, 0.1672], ["Si", 0.0, 0.8333, 0.1672], ["Si", 0.0, 0.3333, 0.1672], ["C", 1.0, 0.5, 0.181], ["C", 0.1667, 0.8333, 0.181], ["C", 0.0, 0.0, 0.181], ["C", 0.1667, 0.3333, 0.181], ["C", 0.3333, 0.6667, 0.181], ["C", 0.3333, 0.1667, 0.181], ["C", 0.5, 0.5, 0.181], ["C", 0.6667, 0.8333, 0.181], ["C", 0.5, 1.0, 0.181], ["C", 0.6667, 0.3333, 0.181], ["C", 0.8333, 0.6667, 0.181], ["C", 0.8333, 0.1667, 0.181], ["Si", 1.0, 0.5, 0.2229], ["Si", 0.1667, 0.8333, 0.2229], ["Si", 0.0, 0.0, 0.2229], ["Si", 0.1667, 0.3333, 0.2229], ["Si", 0.3333, 0.6667, 0.2229], ["Si", 0.3333, 0.1667, 0.2229], ["Si", 0.5, 0.5, 0.2229], ["Si", 0.6667, 0.8333, 0.2229], ["Si", 0.5, 1.0, 0.2229], ["Si", 0.6667, 0.3333, 0.2229], ["Si", 0.8333, 0.6667, 0.2229], ["Si", 0.8333, 0.1667, 0.2229], ["C", 0.1667, 0.6667, 0.2369], ["C", 0.3333, 0.0, 0.2369], ["C", 0.1667, 0.1667, 0.2369], ["C", 0.3333, 0.5, 0.2369], ["C", 0.5, 0.8333, 0.2369], ["C", 0.5, 0.3333, 0.2369], ["C", 0.6667, 0.6667, 0.2369], ["C", 0.8333, 0.0, 0.2369], ["C", 0.6667, 0.1667, 0.2369], ["C", 0.8333, 0.5, 0.2369], ["C", 0.0, 0.8333, 0.2369], ["C", 0.0, 0.3333, 0.2369], ["H", 0.1667, 0.6667, 0.2606], ["H", 0.3333, 0.0, 0.2606], ["H", 0.1667, 0.1667, 0.2606], ["H", 0.3333, 0.5, 0.2606], ["H", 0.5, 0.8333, 0.2606], ["H", 0.5, 0.3333, 0.2606], ["H", 0.6667, 0.6667, 0.2606], ["H", 0.8333, 0.0, 0.2606], ["H", 0.6667, 0.1667, 0.2606], ["H", 0.8333, 0.5, 0.2606], ["H", 0.0, 0.8333, 0.2606], ["H", 0.0, 0.3333, 0.2606], ["O", 0.6267, 0.5792, 0.9093], ["O", 0.7224, 0.0333, 0.9087], ["O", 0.4277, 0.8149, 0.821], ["La", 0.3756, 0.4756, 0.7697], ["Ti", 0.166, 0.6706, 0.6676], ["Ti", 0.2893, 0.0213, 0.7658], ["O", 0.7243, 0.4754, 0.6988], ["O", 0.3099, 0.6541, 0.643], ["La", 0.7935, 0.1614, 0.7355], ["La", 0.096, 0.9807, 0.8655], ["Ti", 0.9628, 0.8236, 0.6718], ["O", 0.8814, 0.3405, 0.6899], ["O", 0.3353, 0.6626, 0.9631], ["O", 0.5858, 0.0596, 0.8535], ["O", 0.5207, 0.5562, 0.7247], ["O", 0.7715, 0.1399, 0.7868], ["O", 0.4308, 0.3266, 0.7978], ["O", 0.5002, 0.5023, 0.6425], ["O", 0.8654, 0.8376, 0.8127], ["Ti", 0.1306, 0.5419, 0.7344], ["Ti", 0.3863, 0.6144, 0.8365], ["O", 0.384, 0.9679, 0.7399], ["O", 0.6907, 0.3474, 0.6424], ["La", 0.706, 0.6186, 0.8568], ["La", 0.2606, 0.5415, 0.9211], ["La", 0.3666, 0.0464, 0.6795], ["O", 0.9492, 0.0578, 0.7473], ["O", 0.5219, 0.5301, 0.964], ["O", 0.9914, 0.5878, 0.7442], ["O", 0.8245, 0.1393, 0.9649], ["O", 0.2653, 0.8063, 0.9149], ["O", 0.1143, 0.8765, 0.7759], ["Ti", 0.6994, 0.9782, 0.8698], ["Ti", 0.5543, 0.1932, 0.8749], ["La", 0.6715, 0.8848, 0.8003], ["O", 0.9824, 0.9608, 0.6433], ["O", 0.6215, 0.8673, 0.746], ["O", 0.7855, 0.6755, 0.7559], ["Ti", 0.6589, 0.7426, 0.7207], ["La", 0.011, 0.7051, 0.9263], ["O", 0.4722, 0.9953, 0.9633], ["O", 0.6794, 0.8405, 0.964], ["O", 0.8221, 0.6629, 0.9639], ["O", 0.173, 0.8333, 0.6436], ["O", 0.8583, 0.0565, 0.8484], ["Ti", 0.982, 0.2601, 0.6726], ["O", 0.162, 0.001, 0.9164], ["O", 0.2934, 0.3118, 0.9134], ["O", 0.5908, 0.3475, 0.8471], ["Ti", 0.4488, 0.8471, 0.7228], ["O", 0.9988, 0.5075, 0.9623], ["O", 0.2911, 0.6207, 0.869], ["O", 0.5837, 0.0312, 0.7007], ["O", 0.5456, 0.7765, 0.6939], ["Ti", 0.8429, 0.0048, 0.9371], ["O", 0.2601, 0.158, 0.7451], ["Ti", 0.092, 0.0995, 0.7225], ["O", 0.8282, 0.8423, 0.9188], ["O", 0.1902, 0.8449, 0.8385], ["O", 0.3228, 0.6682, 0.7434], ["O", 0.6689, 0.8519, 0.6423], ["Ti", 0.9193, 0.7441, 0.7881], ["O", 0.6841, 0.3322, 0.9634], ["O", 0.4354, 0.4752, 0.8518], ["La", 0.853, 0.3089, 0.9285], ["O", 0.7198, 0.3531, 0.7531], ["O", 0.8437, 0.6541, 0.643], ["O", 0.3402, 0.1706, 0.6437], ["Ti", 0.6883, 0.69, 0.9421], ["Ti", 0.3783, 0.9495, 0.8313], ["O", 0.4137, 0.0582, 0.7976], ["O", 0.0959, 0.3866, 0.7548], ["O", 0.0038, 0.5058, 0.642], ["O", 0.234, 0.4941, 0.8133], ["La", 0.5181, 0.3448, 0.9319], ["O", 0.1091, 0.9659, 0.6973], ["O", 0.6982, 0.3396, 0.8969], ["O", 0.9985, 0.1509, 0.9169], ["O", 0.6185, 0.7909, 0.858], ["O", 0.5271, 0.6402, 0.8024], ["O", 0.8478, 0.0745, 0.6897], ["O", 0.8138, 0.7849, 0.6964], ["O", 0.1411, 0.3298, 0.6437], ["Ti", 0.3263, 0.9647, 0.9359], ["O", 0.0361, 0.5081, 0.9027], ["O", 0.1688, 0.3247, 0.9627], ["O", 0.9447, 0.7167, 0.8752], ["O", 0.9126, 0.3624, 0.8309], ["La", 0.0153, 0.2471, 0.8108], ["O", 0.1227, 0.2549, 0.6995], ["Ti", 0.3835, 0.2954, 0.8356], ["Ti", 0.1638, 0.1674, 0.9359], ["La", 0.0601, 0.5869, 0.8524], ["O", 0.1686, 0.8504, 0.9648], ["O", 0.1807, 0.1917, 0.8353], ["La", 0.7053, 0.3128, 0.8046], ["O", 0.8663, 0.5861, 0.8106], ["O", 0.5221, 0.0058, 0.6435], ["O", 0.8281, 0.1589, 0.6418], ["O", 0.9958, 0.0134, 0.9645], ["O", 0.3648, 0.1139, 0.8553], ["O", 0.3059, 0.8046, 0.6928], ["O", 0.1564, 0.5216, 0.6937], ["La", 0.3652, 0.4989, 0.6779], ["Ti", 0.8012, 0.5263, 0.7359], ["O", 0.9995, 0.6649, 0.6847], ["Ti", 0.8307, 0.4764, 0.6676], ["Ti", 0.6726, 0.9889, 0.6669], ["O", 0.4537, 0.1139, 0.9092], ["O", 0.3188, 0.1601, 0.9631]]}, "definitions": "The barrier for holes is the channel's valence edge less the insulator's, and that for electrons is the insulator's conduction edge less the channel's. By our own rule, the glass's valence edge passes over one filled level for every 20 anions, which in oxides usually puts it 0.2 to 0.7 eV under the highest, and with nitrogen can put it further. Its conduction edge passes over up to as many empty levels that are spread over fewer than ten atoms.", "run_times": ["r²SCAN and HSE06 on the channel's crystal (8 atoms): 8 s on 16 vCPUs (Intel Xeon).", "melt, quench and vibrations of the glass with PET-MAD, 6 runs (98 atoms): 758 to 932 s each on 4 vCPUs (Intel Xeon).", "r²SCAN relaxation of the glass in the DFT code, 6 runs (98 atoms): 260 to 879 s each on 16 vCPUs (AMD EPYC, Intel Xeon).", "levels of the glass in the DFT code, once with HSE06 and twice with dielectric-dependent PBE0, 6 runs (98 atoms): 252 to 942 s each on 16 vCPUs (AMD EPYC, Intel Xeon).", "melt and quench of the insulator on the channel with PET-MAD, 10 runs (278 atoms): 784 to 2,990 s each on 16 vCPUs (AMD EPYC, Intel Xeon).", "r²SCAN relaxation of the stack in the DFT code, 10 runs (374 atoms): 285 to 459 s each on 16 vCPUs (Intel Xeon)."]}